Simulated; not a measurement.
{"formula": "Pd6AgZn2", "space_group": "Fmmm", "property": "relaxed structure and formation energy", "method": {"name": "r²SCAN", "program": "dft", "known_error": "On alloys and other crystals with few anions or none in our tests, it missed measured formation enthalpies by 0.05 eV per atom and volumes by 1.5% on average. Its competing phases and elements may have used any of our builds. Put on one zero, their energies agreed within 0.13 meV per atom in nine of ten, but about one magnetic run in fifty ended in another state."}, "notes": ["A learned potential took the relaxation's first steps, and DFT finished it. No distortion of lower symmetry was looked for, except any that an order of spins or orbitals brings, so the crystal may be unstable against one.", "The hull is built from a list of measured and predicted phases of these elements, in the same method. Most of those were relaxed by a learned potential and then loosely by DFT, which in a few left the potential's cell as it was.", "In our tests the cohesive energies of 22 transition metals missed by 0.4 eV per atom on average, and a compound carries its elements' errors in proportion.", "The states at the Fermi level are averaged over about 0.1 eV.", "A label such as Pd1 counts that element's sites, in the structure's order.", "The formation energy is relative to fcc Pd (ferromagnetic in r²SCAN, unlike the real metal; the moments lower that metal by about 10 meV per Pd atom), fcc Ag and hcp Zn.", "Our list of phases has no other structure of this formula, so none was compared."], "structure": {"cell": {"a": 4.102, "b": 10.537, "c": 12.304}, "sites": [["Pd", "8h", 0, 0.3336, 0], ["Pd", "16m", 0, 0.1575, 0.1719], ["Ag", "4a", 0, 0, 0], ["Zn", "8i", 0, 0, 0.3383]], "relaxed_in": "r²SCAN", "before_relaxation": {"source": "a calculated one from the Alexandria database", "space_group": "Fmmm", "cell": {"a": 4.118, "b": 10.808, "c": 12.346}, "sites": [["Pd", "8h", 0, 0.3333, 0], ["Pd", "16m", 0, 0.1584, 0.1716], ["Ag", "4a", 0, 0, 0], ["Zn", "8i", 0, 0, 0.3384]]}}, "values": {"formation_energy_eV_per_atom": -0.299, "energy_above_hull_meV_per_atom": 39, "cohesive_energy_eV_per_atom": 3.68, "band_gap_eV": 0.0, "states_at_fermi_level_per_eV_per_atom": 0.42, "unenhanced_sommerfeld_coefficient_mJ_per_K2_per_mol_of_atoms": 1.0, "density_g_per_cm3": 10.96, "volume_Å3_per_atom": 14.77, "magnetic_order": "none", "dimensions_of_bonding": 3, "is_polar": false, "nearest_neighbours_Å": {"Pd–Zn": 2.64, "Pd–Ag": 2.69}, "neighbours": {"Pd1": "2 Zn at 2.65 Å, 2 Ag at 2.70 Å and 8 Pd (2 at 2.70, 2 at 2.81 and 4 at 2.95 Å) [cuboctahedron]", "Pd2": "3 Zn at 2.64 Å, 1 Ag at 2.69 Å and 8 Pd at 2.74 to 2.95 Å", "Ag": "8 Pd (4 at 2.69 and 4 at 2.70 Å) and 4 Zn at 2.86 Å [cuboctahedron]", "Zn": "8 Pd (6 at 2.64 and 2 at 2.65 Å), 2 Ag at 2.86 Å and 2 Zn at 2.99 Å [cuboctahedron]"}, "lowest_mixture_of_other_formulas": [{"formula": "Pd2Zn", "space_group": "Pnma", "share_of_atoms": 0.611, "formation_energy_eV_per_atom": -0.48, "structure_is_from": "the Materials Project"}, {"formula": "PdAg", "space_group": "R-3m", "share_of_atoms": 0.222, "formation_energy_eV_per_atom": -0.076, "structure_is_from": "the Materials Project"}, {"formula": "Pd8Zn", "space_group": "I4/mmm", "share_of_atoms": 0.167, "formation_energy_eV_per_atom": -0.166, "structure_is_from": "OQMD"}], "energy_above_that_mixture_meV_per_atom": 39}, "notes_on_the_results": {"notes": ["No lower state came from starting with parallel spins."]}, "run_times": {"relaxation_and_ground_state": ["The learned potential PET-MAD, first guess at the structure, which DFT may not use (9 atoms): 12 s on 4 vCPUs (AMD EPYC).", "r²SCAN single point, 5 runs (9 atoms): from 9 s (324 k-points, light settings) to 22 s (648 k-points) on 4 vCPUs (AMD EPYC), summing to 78 s.", "r²SCAN relaxation, 2 runs (9 atoms): 12 s (324 k-points, 6 steps) and 13 s (648 k-points, 5 steps) on 16 vCPUs (AMD EPYC).", "r²SCAN single point with band energies (9 atoms, 375 k-points, bands at 259 k-points): 12 s on 16 vCPUs (AMD EPYC).", "Together these used 16 vCPU-minutes."]}}